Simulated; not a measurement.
{"formula": "CuZn2AlTe4", "space_group": "I-42m", "property": "orbital make-up of the electronic states", "method": {"name": "r²SCAN+rVV10, with Löwdin's projections of the states", "program": "our DFT code", "known_error": "In our tests on 61 crystals, our DFT code and VASP agreed within 0.05 eV on a centre and 1 point on a share nine times in ten, but another choice of orbitals often changes a share by 10 to 60% of itself, and typically moves a centre by 0.1 eV, or by 0.3 for an early metal's d and 0.7 for a metal's p."}, "notes": ["Our DFT code projects the states on free atoms' orbitals, made orthogonal by Löwdin's method, and our own script averages over energy, so counts and shares are approximate.", "A shell's centre is the mean energy of the middle 80% of its filled states, over all its element's atoms, and its marks are the means around their 10% and 90% points. Its count includes its share of the bonds, so a formally empty shell has one too.", "In our tests against measurement (in arXiv:1505.05245 and arXiv:2007.11150), r²SCAN put the d states of Zn and Cd 1.6 to 3.2 eV too high.", "Energies are from the valence-band top, and states are counted down to −12 eV, or −17 for Zn 3d, Al 3p, Te 5s and Te 5p. A shell may have gaps between its marks, so its centre is a mean and needn't be a level. Weight in a distant band can pull a mark far out, and the centre too.", "The shares of the highest filled and the lowest empty state are means over any states that are degenerate with them. Those within 0.3 eV can differ, since a flatter band nearby can outweigh that state.", "These states are calculated without spin–orbit coupling, which would split Te 5p.", "The remaining notes are on the crystal's structure and ground state.", "r²SCAN+rVV10 puts Cu's and Ag's filled d levels too high, so such a compound's gap is typically 0.6 to 1.1 eV too narrow, and can close.", "With spin–orbit coupling a gap in r²SCAN+rVV10 is usually too narrow, so it needn't be nearer the real one than the gap without."], "caution": "Some of these results are doubtful; see the notes after them.", "values": {"filled_shells": {"Cu 3d": {"electrons_per_atom": 9.9, "centre_eV": -1.89, "lower_mark_eV": -3.1, "upper_mark_eV": -0.8}, "Zn 3d": {"electrons_per_atom": 10.0, "centre_eV": -7.27, "lower_mark_eV": -7.4, "upper_mark_eV": -7.1}, "Al 3p": {"electrons_per_atom": 1.8, "centre_eV": null, "lower_mark_eV": null, "upper_mark_eV": -1.8}, "Te 5s": {"electrons_per_atom": 1.8, "centre_eV": -11.6, "lower_mark_eV": -12.2, "upper_mark_eV": -8.1}, "Te 5p": {"electrons_per_atom": 4.8, "centre_eV": -3.0, "lower_mark_eV": -5.5, "upper_mark_eV": -0.9}}, "shares_within_0.3_eV_of_the_valence_band_top_percent": {"Te 5p": 68, "Cu 3d": 25, "Zn 3d": 1, "Al 3p": 1, "Te 5s": 1, "the rest": 4}, "shares_within_0.3_eV_of_the_conduction_band_bottom_percent": {"Te 5s": 17, "Te 5p": 14, "Al 3p": 12, "Cu 3d": 1, "the rest": 56}, "shares_of_the_highest_filled_state_percent": {"Te 5p": 72, "Cu 3d": 23, "Zn 3d": 2, "the rest": 3}, "shares_of_the_lowest_empty_state_percent": {"Te 5s": 31, "Te 5p": 5, "the rest": 64}}, "structure": {"cell": {"a": 6.048, "c": 12.057}, "sites": [["Cu", "2a", 0, 0, 0], ["Zn", "4d", 0, 0.5, 0.25], ["Al", "2b", 0, 0, 0.5], ["Te", "8i", 0.2457, 0.2457, 0.1226]], "relaxed_in": "r²SCAN+rVV10", "starting_structure": "a calculated one from the Alexandria database"}, "ground_state": {"method": "r²SCAN+rVV10", "program": "our DFT code", "energy_above_hull_meV_per_atom": 0, "magnetic_order": "none"}, "notes_on_the_results": {"notes": ["Part of Al 3p lies far down, among the s bands, which pull its lower mark down to −11.7 eV, and can pull its centre too, which comes out at −5.46 eV, so neither is given as a value.", "The rest of the states lies in shells that aren't named, such as most elements' outer s, or in no orbital, as between the atoms. At the conduction-band bottom it is so large that the named shells are a poor description. Most metals' empty p shells aren't projected on, so their neighbours' counts and shares take in part of that weight."]}, "run_times": {"this_property": ["Our DFT code, r²SCAN+rVV10 single point with density of states (8 atoms, 5×5×5 k-mesh, 10×10×10 k-mesh for the density of states): 18 s on 16 vCPUs (AMD EPYC)."]}}